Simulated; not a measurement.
{"formula": "Li4Cr2Sn3V3O16", "space_group": "P1", "property": "Mössbauer parameters", "of": {"nucleus": "119Sn"}, "method": {"name": "r²SCAN", "program": "dft", "known_error": "In our tests its isomer shifts missed 27 measured ones by 0.12 mm/s on average, and its splittings were typically a quarter off, and too large for tin(II)."}, "notes": ["The parameters are for atoms at rest. Velocities are for the γ ray of 23.87 keV. They are calculated without the U, on the structure and in the magnetic order that r²SCAN+U gave. The splitting has the sign of eQVzz, for the excited level's tabulated quadrupole moment Q of −132 mb (Stone, IAEA, INDC(NDS)-0833, 2021). A site's number counts its element's sites in the structure's order.", "The hyperfine field rests on the calculated magnetic order, leaves out its orbital and dipolar parts, and isn't given as a value. At Sb in Pd₂MnSb it was 15% too large (Phys. Rev. C 13, OSTI 7362589).", "The isomer shift is against CaSnO₃ or SnO₂, from the density at the nucleus by a straight line that is fitted to the measured shifts of 27 sites. How well it ranks similar crystals hasn't been tested.", "Spin–orbit coupling is left out, which can move the gradients at and beside Sn. In our tests it moved some heavy elements' by next to nothing, and Bi's in Bi₂Se₃ by over half.", "The gradients are those of the magnetic state, whose order, uneven filling of the orbitals or slight distortion can give a site a gradient or an asymmetry that the structure's symmetry forbids.", "The remaining notes are on the crystal's structure and ground state.", "In our tests on oxides, the gap in r²SCAN with a U missed measured ones by 0.5 eV on average, and was about as often too wide as too narrow.", "r²SCAN+U can choose the wrong magnetic order, or give one to a crystal that really has none."], "caution": "The crystal's structure or ground state is in some doubt; see the notes after the results.", "values": {"sites": {"Sn1": {"isomer_shift_mm_per_s": 0.35, "quadrupole_splitting_mm_per_s": 0.67, "Vzz_1e21_V_per_m2": -7.84, "asymmetry": 0.4, "Vzz_axis": "at 29° to its shortest bond (to O)", "contact_hyperfine_field_T": null}, "Sn2": {"isomer_shift_mm_per_s": 0.29, "quadrupole_splitting_mm_per_s": 0.48, "Vzz_1e21_V_per_m2": -5.69, "asymmetry": 0.2, "Vzz_axis": "at 33° to its shortest bond (to O)", "contact_hyperfine_field_T": null}, "Sn3": {"isomer_shift_mm_per_s": 0.29, "quadrupole_splitting_mm_per_s": 0.48, "Vzz_1e21_V_per_m2": -5.63, "asymmetry": 0.39, "Vzz_axis": "at 33° to its shortest bond (to O)", "contact_hyperfine_field_T": null}}, "mean_isomer_shift_mm_per_s": 0.31}, "structure": {"cell": {"a": 6.017, "b": 6.026, "c": 9.505, "alpha": 89.76, "beta": 89.77, "gamma": 60.24}, "sites": [["Li", "1a", 0, 0, 0], ["Li", "1a", 0.0199, 0.9887, 0.4908], ["Li", "1a", 0.352, 0.2979, 0.5936], ["Li", "1a", 0.6935, 0.6114, 0.0991], ["Cr", "1a", 0.3511, 0.2979, 0.0065], ["Cr", "1a", 0.6909, 0.629, 0.5031], ["Sn", "1a", 0.1835, 0.6266, 0.2778], ["Sn", "1a", 0.3569, 0.7966, 0.7777], ["Sn", "1a", 0.8498, 0.7975, 0.7776], ["V", "1a", 0.2164, 0.1175, 0.2712], ["V", "1a", 0.6847, 0.1443, 0.285], ["V", "1a", 0.8492, 0.3052, 0.7765], ["O", "1a", 0.0199, 0.9662, 0.6735], ["O", "1a", 0.0272, 0.9734, 0.1824], ["O", "1a", 0.063, 0.4329, 0.1463], ["O", "1a", 0.1753, 0.1405, 0.8887], ["O", "1a", 0.1797, 0.6426, 0.9], ["O", "1a", 0.3423, 0.2948, 0.3909], ["O", "1a", 0.3519, 0.8087, 0.389], ["O", "1a", 0.4865, 0.0066, 0.1522], ["O", "1a", 0.5034, 0.4331, 0.1477], ["O", "1a", 0.5392, 0.9271, 0.6421], ["O", "1a", 0.5443, 0.4821, 0.6457], ["O", "1a", 0.6832, 0.6353, 0.8947], ["O", "1a", 0.6873, 0.1392, 0.8897], ["O", "1a", 0.8455, 0.8154, 0.3911], ["O", "1a", 0.8621, 0.2978, 0.3818], ["O", "1a", 0.9784, 0.4833, 0.6464]], "relaxed_in": "r²SCAN+U (U = 1 eV on Cr and 1 eV on V)", "starting_structure": "a calculated one from the Materials Project"}, "ground_state": {"method": "r²SCAN+U", "program": "dft", "energy_above_hull_meV_per_atom": 72, "magnetic_order": "ferrimagnetic", "kind_of_order_is_decided_in_this_method": false}, "notes_on_the_results": {"notes": ["At Sn1 the calculation gives a contact hyperfine field of +62.2 T, counted as positive along the crystal's net spin moment.", "At Sn2 the calculation gives a contact hyperfine field of −29.6 T, counted as positive along the crystal's net spin moment.", "At Sn3 the calculation gives a contact hyperfine field of −29.0 T, counted as positive along the crystal's net spin moment.", "By Löwdin's projections, Sn1's valence shell holds 0.86 s and 1.51 p electrons, of which the p orbital along the axis of Vzz holds 0.53 electrons, and the two across it 0.49 each on average; Sn2's valence shell holds 0.84 s and 1.51 p electrons, of which the p orbital along the axis of Vzz holds 0.52 electrons, and the two across it 0.50 each on average; Sn3's valence shell holds 0.84 s and 1.51 p electrons, of which the p orbital along the axis of Vzz holds 0.52 electrons, and the two across it 0.50 each on average. These counts move charge from anions to cations, so they compare only between sites with like neighbours, and to about 0.03 electron. In our tests an imbalance of under 0.2 electron followed the gradient poorly. In a few test crystals an s electron was worth about +3.6 mm/s of shift, and a p electron −0.4.", "The remaining notes are on the crystal's structure and ground state.", "The magnetic order is undecided, since the lowest states are too close to rank with confidence.", "The gap depends on the order: in r²SCAN+U and on the same k-points, another state, with opposed spins and no net moment, has a gap that is 0.06 eV wider.", "The electrons with a U may settle in several states, and this is the lowest that a search found in this cell."]}, "run_times": {"this_property": ["r²SCAN single point, 3 runs (28 atoms, spin-polarised): from 58 s (32 k-points) to 3.9 min (144 k-points) on 16 vCPUs (Intel Xeon), summing to 7.1 min.", "r²SCAN single point with electric field gradients (28 atoms, 144 k-points, spin-polarised): 2.6 min on 16 vCPUs (Intel Xeon).", "Together these used 2.6 vCPU-hours."]}}